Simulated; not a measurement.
{"formula": "Bi6Cu3S10I", "space_group": "Pnma", "property": "each d shell's own U and V, and the gap and moments with them", "method": {"name": "linear response for U and V in r²SCAN, starting from the crystal as relaxed in r²SCAN", "program": "dft", "settings": {"element": "Cu"}, "run_in": "r²SCAN+U+V", "as_run": ["Linear response in the DFT code, in r²SCAN, gives this crystal no U. Cu has a full d shell, with every orbital at least 96% filled, and a full shell barely responds to a shift of its levels, so that a U from it would mean nothing."], "in_general": "U, the repulsion within a d shell, and V, that with the ligands' p shells, come from their occupations' response to shifted levels, self-consistently in r²SCAN, on the ground state's structure and magnetic order. A U belongs to its functional and orbitals, here the 2+ ions'. Gaps missed measured ones by 0.4 eV on average in chlorides, bromides and chalcogenides, and 1 in oxides. MnF₂'s is over 3 eV too narrow. The DFT code calculates the states, their responses and each U and V. Our own scripts take means, gaps and orbitals' shares from its outputs, and the middle of any V that it gives only as a range."}, "values": {"mean_U_by_linear_response_in_r²SCAN_in_eV": null, "mean_V_to_the_ligands_by_linear_response_in_r²SCAN_in_eV": null, "band_gap_by_r²SCAN+U+V_in_eV": null, "band_gap_by_r²SCAN+U_with_its_own_U_and_no_V_in_eV": null, "largest_moment_of_an_atom_by_r²SCAN+U+V_in_μB": null}, "structure": {"cell": {"a": 17.615, "b": 4.001, "c": 27.487}, "sites": [["Bi", "4c", 0.0132, 0.25, 0.1483], ["Bi", "4c", 0.1341, 0.25, 0.7413], ["Bi", "4c", 0.2427, 0.25, 0.3441], ["Bi", "4c", 0.339, 0.25, 0.0744], ["Bi", "4c", 0.4013, 0.25, 0.507], ["Bi", "4c", 0.4547, 0.25, 0.9374], ["Cu", "4c", 0.0528, 0.25, 0.3124], ["Cu", "4c", 0.3178, 0.25, 0.6146], ["Cu", "4c", 0.3394, 0.25, 0.7505], ["S", "4c", 0.0311, 0.25, 0.9473], ["S", "4c", 0.0817, 0.25, 0.5121], ["S", "4c", 0.1341, 0.25, 0.0783], ["S", "4c", 0.1468, 0.25, 0.8365], ["S", "4c", 0.1955, 0.25, 0.6344], ["S", "4c", 0.2401, 0.25, 0.249], ["S", "4c", 0.3788, 0.25, 0.83], ["S", "4c", 0.4, 0.25, 0.6792], ["S", "4c", 0.4716, 0.25, 0.2516], ["S", "4c", 0.4775, 0.25, 0.1154], ["I", "4c", 0.2514, 0.25, 0.9545]], "relaxed_in": "r²SCAN", "starting_structure": "a measured one from the Crystallography Open Database"}, "notes_on_the_results": {"notes": ["Linear response in the DFT code, in r²SCAN, gives this crystal no U. Cu has a full d shell, with every orbital at least 96% filled, and a full shell barely responds to a shift of its levels, so that a U from it would mean nothing."]}, "run_times": {"this_calculation": ["r²SCAN+U+V ground state (80 atoms, 3 k-points): 37 s on 60 vCPUs (AMD EPYC)."]}}